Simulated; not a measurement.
{"formula": "Ca2CoSbO6", "space_group": "P2_1/c", "property": "surface energy and band edges", "of": {"face": "(1 0 -1)", "termination": "2 O, with O at 0.62 Å beneath it as cut"}, "method": {"name": "r²SCAN+U (U = 2.3 eV on Co) on a slab, with HSE06 for the band edges that are marked so", "program": "dft", "known_error": "Magnets with a gap are untested, and on ten faces of other crystals ionisation energies were on average 0.8 eV too low in r²SCAN and 0.4 eV off in HSE06, and up to 1.7 and 1.1 too low. No slab in those tests had a U."}, "notes": ["The slab was started in the crystal's magnetic order, and no other was tried at the face.", "The band edges are the crystal's own, and leave out the face's states in the gap.", "The moments are sizes, for each element's outermost atoms, however deep those lie. Each is within a sphere whose radius is about 0.4 of its atom's shortest bond, so a change in that bond at the face changes the value by that alone.", "The cut breaks 13.9 Ca–O (2.31 to 2.57 Å), 4.6 Co–O (1.97 Å) and 4.6 Sb–O (1.97 Å) bonds per nm², for the two new faces together.", "The slab is bare and stoichiometric. A learned potential (PET-OMat) chose its cut and starting positions, from which r²SCAN+U relaxed it, with its middle held. A reconstruction may have been missed.", "The values leave out spin–orbit coupling.", "The remaining notes are on the crystal's structure and ground state.", "In our tests on oxides, the gap in r²SCAN with a U missed measured ones by 0.5 eV on average, and was about as often too wide as too narrow.", "r²SCAN+U can choose the wrong magnetic order, or give one to a crystal that really has none."], "caution": "Some of these results are doubtful; see the notes after them.", "values": {"surface_energy_J_per_m2": 1.28, "ionisation_energy_eV": 6.3, "electron_affinity_eV": 4.63, "ionisation_energy_hse06_eV": 7.03, "electron_affinity_hse06_eV": 4.16, "gap_at_face_eV": 1.18, "filled_surface_states_above_valence_top_eV": 0.24, "empty_surface_states_below_conduction_bottom_eV": 0.25, "tensile_surface_stress_averaged_over_directions_N_per_m": 2.1, "outer_atoms_move_out_from_slab_middle_A": {"O": -0.19}, "moment_within_spheres_of_topmost_atoms_μB": {"Co": 2.7}, "their_moment_within_spheres_in_the_crystal_μB": {"Co": 3.03}}, "structure": {"cell": {"a": 5.37, "b": 5.547, "c": 9.397, "beta": 124.2}, "sites": [["Ca", "4e", 0.235, 0.0523, 0.749], ["Co", "2a", 0, 0, 0], ["Sb", "2d", 0.5, 0, 0.5], ["O", "4e", 0.1583, 0.2009, 0.4518], ["O", "4e", 0.2465, 0.7035, 0.4534], ["O", "4e", 0.3462, 0.0274, 0.2544]], "relaxed_in": "r²SCAN+U (U = 2.3 eV on Co)", "starting_structure": "a calculated one from the Alexandria database", "slab": {"atoms": 120, "thickness_A": 16.1, "surface_cell": {"a": 7.77, "b": 11.09, "gamma": 90.0}}}, "ground_state": {"method": "r²SCAN+U", "program": "dft", "energy_above_hull_meV_per_atom": 39, "magnetic_order": "antiferromagnetic", "kind_of_order_is_decided_in_this_method": false}, "notes_on_the_results": {"notes": ["Those differ slightly, which adds to the error of any difference between the runs, and can by itself fail a check.", "In HSE06 the crystal and the slab may have their open shells in different states, so its band edges are less sure.", "In the slab's middle, the orbitals that have a U started from the crystal's own filling. Near its faces they went on from a thinner slab's, which had started from that too. The free atoms were slightly shaken. Some or all of the outer Co ions ended in another filling than the crystal's. The outer ions' other fillings weren't searched, and one may lie lower."]}, "run_times": {"this_property": ["The learned potential PET-OMat, first guess at the structure, which DFT may not use (40 atoms): 9 s on 4 vCPUs (AMD EPYC).", "The learned potential PET-OMat, screening and relaxations of candidate slabs, 4 runs: from 2.6 min (at most 96 atoms, 1 face) to 16 min (at most 200 atoms, 8 faces) on 16 vCPUs (AMD EPYC), summing to 28 min.", "r²SCAN+U relaxation in a fixed cell, with its SCF unconverged, 2 runs (80 atoms, 6 k-points, spin-polarised, cell with vacuum): 18 to 22 min each on 16 vCPUs (AMD EPYC).", "r²SCAN+U relaxation in a fixed cell, 2 runs (80 atoms, 6 k-points, spin-polarised, cell with vacuum): 2.6 h (15 steps) and 4.4 h (27 steps) on 32 vCPUs (AMD EPYC).", "r²SCAN+U single point, 14 runs (spin-polarised): from 21 s (40 atoms, 30 k-points) to 12 min (120 atoms, 9 k-points, cell with vacuum) on 16 vCPUs, summing to 31 min.", "r²SCAN+U relaxation in a fixed cell, 8 runs (spin-polarised): from 82 s (40 atoms, 30 k-points, 5 steps) to 9.8 min (120 atoms, 6 k-points, cell with vacuum, 9 steps) on 16 vCPUs (AMD EPYC), summing to 39 min.", "r²SCAN+U single point with band energies, 4 runs (spin-polarised): from 20 s (40 atoms, 16 k-points, bands at 1 k-point) to 8.1 min (120 atoms, 9 k-points, bands at 20 k-points, cell with vacuum) on 16 vCPUs (AMD EPYC), summing to 22 min.", "HSE06 single point (40 atoms, 16 k-points, spin-polarised): 69 s on 32 vCPUs (AMD EPYC).", "HSE06 single point, with its SCF unconverged, 2 runs (80 atoms, 4 k-points, spin-polarised, cell with vacuum): 11 to 14 min each on 32 vCPUs (AMD EPYC).", "HSE06 single point, 3 runs (80 atoms, 4 k-points, spin-polarised, cell with vacuum): 2.9 to 7.1 h each on 32 vCPUs (AMD EPYC), summing to 13 h.", "Together these used 708 vCPU-hours.", "These runs were for 4 cuts of its faces together."]}}